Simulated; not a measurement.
{"formula": "Y3RuIn3Si2", "space_group": "P-62m", "property": "orbital make-up of the electronic states", "method": {"name": "r²SCAN, with Löwdin's projections of the states", "program": "our DFT code", "known_error": "In our tests on 61 crystals, our DFT code and VASP agreed within 0.05 eV on a centre and 1 point on a share nine times in ten, but another choice of orbitals often changes a share by 10 to 60% of itself, and typically moves a centre by 0.1 eV, or by 0.3 for an early metal's d and 0.7 for a metal's p."}, "notes": ["Our DFT code projects the states on free atoms' orbitals, made orthogonal by Löwdin's method, and our own script averages over energy, so counts and shares are approximate.", "A shell's centre is the mean energy of the middle 80% of its filled states, over all its element's atoms, and its marks are the means around their 10% and 90% points. Its count includes its share of the bonds, so a formally empty shell has one too.", "Energies are from the Fermi level, and states are counted down to −12 eV, or −17 for Y 4d, In 5s, In 5p and Si 3p. A shell may have gaps between its marks, so its centre is a mean and needn't be a level. Weight in a distant band can pull a mark far out, and the centre too.", "Densities of states are of both spins, and are converged to about 5%, except beside narrow peaks and in dips. Those at the Fermi level are averaged over about 0.1 eV, so beside a steep edge they take in its tail.", "The rest of the states lies in shells that aren't named, such as most elements' outer s, or in no orbital, as between the atoms. Most metals' empty p shells aren't projected on, so their neighbours' counts and shares take in part of that weight.", "The d shell of Y is wide enough to take in part of the neighbours' states, so its weight in the filled states and at the Fermi level can be too high.", "These states are calculated without spin–orbit coupling, which would split In 5p."], "values": {"filled_shells": {"Y 4d": {"electrons_per_atom": 2.1, "centre_eV": -2.37, "lower_mark_eV": -6.8, "upper_mark_eV": -0.4}, "Ru 4d": {"electrons_per_atom": 7.5, "centre_eV": -1.57, "lower_mark_eV": -3.1, "upper_mark_eV": -0.6}, "In 5s": {"electrons_per_atom": 1.0, "centre_eV": -6.2, "lower_mark_eV": -9.1, "upper_mark_eV": -2.3}, "In 5p": {"electrons_per_atom": 2.1, "centre_eV": -3.2, "lower_mark_eV": -7.7, "upper_mark_eV": -0.6}, "Si 3p": {"electrons_per_atom": 3.1, "centre_eV": -2.72, "lower_mark_eV": -5.8, "upper_mark_eV": -1.1}}, "states_at_the_fermi_level_per_eV_per_atom": 0.32, "mean_states_per_eV_per_atom_in_ranges_from_the_fermi_level": {"−1.5 to 0 eV": 0.66, "−0.3 to 0 eV": 0.39, "0 to 0.3 eV": 0.24, "0 to 1.5 eV": 0.4}, "shares_at_the_fermi_level_percent": {"Y 4d": 50, "In 5p": 18, "Ru 4d": 14, "Si 3p": 8, "In 5s": 3, "the rest": 7}, "states_at_the_fermi_level_per_eV_per_atom_of_its_element": {"Y 4d": 0.49, "Ru 4d": 0.41, "In 5s": 0.025, "In 5p": 0.18, "Si 3p": 0.12}}, "structure": {"cell": {"a": 7.229, "c": 4.316}, "sites": [["Y", "3f", 0.4087, 0, 0], ["Ru", "1a", 0, 0, 0], ["In", "3g", 0.756, 0, 0.5], ["Si", "2d", "1/3", "2/3", 0.5]], "relaxed_in": "r²SCAN", "starting_structure": "a calculated one from the Alexandria database"}, "ground_state": {"method": "r²SCAN", "program": "our DFT code", "energy_above_hull_meV_per_atom": 99, "magnetic_order": "none"}, "notes_on_the_results": {"notes": ["Within 1.5 eV of the Fermi level the density of states, per eV and atom and averaged over about 0.1 eV, is highest (0.97) at −1.35 eV. It stays above half of that from −2.73 to −0.33 eV, which reaches beyond those 1.5 eV. Within 1.5 eV of the Fermi level it is lowest (0.21) at +0.30 eV."]}, "run_times": {"this_property": ["Our DFT code, r²SCAN single point with density of states (9 atoms, 288 k-points, 1,815-point k-mesh for the density of states): 12 s on 16 vCPUs (AMD EPYC)."]}}